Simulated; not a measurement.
{"formula": "ZnSiAsP", "space_group": "Cc", "property": "Raman spectrum", "method": {"name": "harmonic modes at Γ, from force constants, Born charges and Raman tensors by perturbation theory in r²SCAN, with Placzek's formula for a powder's areas at 532 nm and 300 K, off resonance", "program": "The DFT code, with our own scripts for the modes, their symmetries and their areas", "known_error": "In our tests on 40 insulators, half of 110 measured Raman lines were met within 1.4%, and nine in ten within 7%; the line of largest area was the one that is measured strongest in 8 of 10 crystals (whose spectra we took from memory), and no efficiency was set against a measured one."}, "notes": ["Strongest means of largest area. Widths aren't calculated, and a narrow line may stand taller.", "Only a few kinds of bond are examined in naming a mode's motion, so it may also stretch others.", "Stability away from Γ wasn't calculated.", "The remaining notes are on the crystal's structure and ground state.", "The gap in r²SCAN is typically 20 to 30% too narrow, by our tests."], "caution": "Some of these results are doubtful; see the notes after them.", "values": {"lines_allowed_by_symmetry": 21, "strongest_line_cm-1": 281, "strongest_line_percent_of_area": 28, "strongest_line_efficiency_1e-9_per_cm_per_sr": 920, "total_efficiency_1e-9_per_cm_per_sr": 3300, "lines": [{"frequency_cm-1": 93, "symmetry": "A″", "area_percent_of_strongest": 17, "kinetic_energy_and_motion": "Zn 58%, As 32%"}, {"frequency_cm-1": 94, "symmetry": "A′", "area_percent_of_strongest": 10, "kinetic_energy_and_motion": "Zn 58%, As 28%"}, {"frequency_cm-1": 125, "symmetry": "A″", "area_percent_of_strongest": 32, "kinetic_energy_and_motion": "Zn 75%"}, {"frequency_cm-1": 130, "symmetry": "A′", "area_percent_of_strongest": 12, "kinetic_energy_and_motion": "Zn 48%, As 30%, Si 16%"}, {"frequency_cm-1": 155, "symmetry": "A″", "area_percent_of_strongest": 46, "kinetic_energy_and_motion": "As 49%, Zn 25%, Si 18%"}, {"frequency_cm-1": 166, "symmetry": "A′", "area_percent_of_strongest": 45, "kinetic_energy_and_motion": "Si 31%, P 29%, Zn 29%"}, {"frequency_cm-1": 212, "symmetry": "A′", "area_percent_of_strongest": 1, "kinetic_energy_and_motion": "As 51%, Zn 41%"}, {"frequency_cm-1": 215, "symmetry": "A″", "area_percent_of_strongest": 7, "kinetic_energy_and_motion": "Zn 49%, As 42%"}, {"frequency_cm-1": 223, "symmetry": "A″", "area_percent_of_strongest": 1, "kinetic_energy_and_motion": "As 71%, Zn 26%"}, {"frequency_cm-1": 238, "symmetry": "A′", "area_percent_of_strongest": 2, "kinetic_energy_and_motion": "As 59%, Zn 35%"}, {"frequency_cm-1": 281, "symmetry": "A′", "area_percent_of_strongest": 100, "kinetic_energy_and_motion": "P 58%, Si 21%, As 15%"}, {"frequency_cm-1": 288, "symmetry": "A″", "area_percent_of_strongest": 8, "kinetic_energy_and_motion": "P 43%, As 31%, Si 16%"}, {"frequency_cm-1": 301, "symmetry": "A″", "area_percent_of_strongest": 17, "kinetic_energy_and_motion": "P 46%, Si 27%, Zn 16%"}, {"frequency_cm-1": 329, "symmetry": "A″", "area_percent_of_strongest": 6, "kinetic_energy_and_motion": "P 83%"}, {"frequency_cm-1": 332, "symmetry": "A′", "area_percent_of_strongest": 7, "kinetic_energy_and_motion": "P 76%, Zn 18%"}, {"frequency_cm-1": 390, "symmetry": "A′", "area_percent_of_strongest": 20, "kinetic_energy_and_motion": "Si 75%, As 21%; stretches Si–As"}, {"frequency_cm-1": 400, "symmetry": "A″", "area_percent_of_strongest": 4, "kinetic_energy_and_motion": "Si 86%; stretches Si–As"}, {"frequency_cm-1": 431, "symmetry": "A′", "area_percent_of_strongest": 12, "kinetic_energy_and_motion": "Si 64%, P 32%; stretches Si–P and Si–As"}, {"frequency_cm-1": 443, "symmetry": "A″", "area_percent_of_strongest": 6, "kinetic_energy_and_motion": "Si 56%, P 42%; stretches Si–P"}, {"frequency_cm-1": 460, "symmetry": "A″", "area_percent_of_strongest": "<1", "kinetic_energy_and_motion": "Si 60%, P 38%; stretches Si–P"}, {"frequency_cm-1": 477, "symmetry": "A′", "area_percent_of_strongest": 2, "kinetic_energy_and_motion": "Si 51%, P 49%; stretches Si–P"}], "optical_modes_by_where_symmetry_allows_them": {"Raman and infrared": "10A′ + 11A″"}, "mean_electronic_permittivity": 10.21}, "structure": {"cell": {"a": 7.771, "b": 7.766, "c": 6.576, "beta": 125.75}, "sites": [["Zn", "4a", 0, 0.1338, 0], ["Si", "4a", 0.0137, 0.3803, 0.4998], ["As", "4a", 0.1403, 0.1307, 0.7499], ["P", "4a", 0.1256, 0.3842, 0.2502]], "relaxed_in": "r²SCAN", "starting_structure": "a calculated one from the Open Quantum Materials Database"}, "ground_state": {"method": "r²SCAN", "program": "dft", "energy_above_hull_meV_per_atom": 4, "magnetic_order": "none"}, "notes_on_the_results": {"notes": ["In the vibration at 281 cm⁻¹, with the largest move of an atom taken as 0.1 Å, the first-order changes of length include +0.02 Å for Si–P (2.26 to 2.27 Å long), +0.05 to +0.06 Å for Si–As (2.35 to 2.36 Å long) and −0.09 to −0.06 Å for Zn–P (2.36 to 2.37 Å long).", "With a least direct gap of only 1.42 eV in r²SCAN, the Raman strengths are rough, and in our test a gap of 1.2 eV gave ZnO the wrong strongest line. They grow fast as a gap narrows, so any error in the gap shows in them, and a laser of 2.33 eV that is near the real gap, or above it, gives other strengths, by resonance.", "Polar modes are given at their transverse frequencies, with only the Raman area that is scattered within about 15 cm⁻¹ of those. Their longitudinal and oblique waves scatter at other frequencies, up to 495 cm⁻¹, and are left out of the lines, the total and the shares."]}, "run_times": {"this_property": ["r²SCAN DFPT Γ-point phonons, permittivity and Born charges with their ground state (8 atoms, 128 k-points, 432-point k-mesh for the density and further k-points of its own for the field's response): 75 s on 16 vCPUs (AMD EPYC).", "r²SCAN DFPT Raman tensors and χ⁽²⁾ with their ground state (8 atoms, 100 k-points, 567-point k-mesh for the density and further k-points of its own for the field's response): 9.0 min on 16 vCPUs (AMD EPYC).", "Together these used 2.7 vCPU-hours."]}}